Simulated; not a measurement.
{"formula": "Pb2MgO2Cl2", "space_group": "C2/m", "property": "orbital make-up of the electronic states", "method": {"name": "r²SCAN+rVV10, with Löwdin's projections of the states", "program": "our DFT code", "known_error": "In our tests on 61 crystals, our DFT code and VASP agreed within 0.05 eV on a centre and 1 point on a share nine times in ten, but another choice of orbitals often changes a share by 10 to 60% of itself, and typically moves a centre by 0.1 eV, or by 0.3 for an early metal's d and 0.7 for a metal's p."}, "notes": ["Our DFT code projects the states on free atoms' orbitals, made orthogonal by Löwdin's method, and our own script averages over energy, so counts and shares are approximate.", "A shell's centre is the mean energy of the middle 80% of its filled states, over all its element's atoms, and its marks are the means around their 10% and 90% points. Its count includes its share of the bonds, so a formally empty shell has one too.", "What a shell has below the lowest energy that is counted, as in the 2s bands of N, O and F, is left out, so its count can be short.", "Energies are from the valence-band top, and states are counted down to −12 eV, or −17 for Pb 6s. A shell may have gaps between its marks, so its centre is a mean and needn't be a level. Weight in a distant band can pull a mark far out, and the centre too.", "The shares of the highest filled and the lowest empty state are means over any states that are degenerate with them. Those within 0.3 eV can differ, since a flatter band nearby can outweigh that state.", "The rest of the states lies in shells that aren't named, such as most elements' outer s, or in no orbital, as between the atoms. Most metals' empty p shells aren't projected on, so their neighbours' counts and shares take in part of that weight.", "These states are calculated without spin–orbit coupling, which would split Pb 6p.", "The remaining notes are on the crystal's structure and ground state.", "The gap in r²SCAN+rVV10 is typically 20 to 30% too narrow, by our tests.", "With spin–orbit coupling a gap in r²SCAN+rVV10 is usually too narrow, so it needn't be nearer the real one than the gap without."], "structure": {"cell": {"a": 11.934, "b": 3.697, "c": 7.618, "beta": 123.3}, "sites": [["Pb", "4i", 0.1852, 0, 0.7598], ["Mg", "2a", 0, 0, 0], ["O", "4i", 0.1839, 0, 0.0614], ["Cl", "4i", 0.4342, 0, 0.7222]], "relaxed_in": "r²SCAN+rVV10", "starting_structure": "a calculated one from the Open Quantum Materials Database"}, "values": {"filled_shells": {"Pb 6s": {"electrons_per_atom": 1.8, "centre_eV": -5.55, "lower_mark_eV": -7.2, "upper_mark_eV": -0.5}, "Pb 6p": {"electrons_per_atom": 1.1, "centre_eV": -2.47, "lower_mark_eV": -4.3, "upper_mark_eV": -0.5}, "O 2p": {"electrons_per_atom": 5.1, "centre_eV": -2.09, "lower_mark_eV": -5.2, "upper_mark_eV": -0.6}, "Cl 3p": {"electrons_per_atom": 5.6, "centre_eV": -2.54, "lower_mark_eV": -3.9, "upper_mark_eV": -1.3}}, "shares_within_0.3_eV_of_the_valence_band_top_percent": {"O 2p": 55, "Pb 6s": 20, "Pb 6p": 13, "Cl 3p": 9, "the rest": 2}, "shares_within_0.3_eV_of_the_conduction_band_bottom_percent": {"Pb 6p": 77, "O 2p": 5, "Pb 6s": 3, "Cl 3p": 2, "the rest": 13}, "shares_of_the_highest_filled_state_percent": {"O 2p": 55, "Cl 3p": 20, "Pb 6s": 13, "Pb 6p": 10, "the rest": 2}, "shares_of_the_lowest_empty_state_percent": {"Pb 6p": 78, "O 2p": 5, "Pb 6s": 2, "the rest": 15}}, "ground_state": {"method": "r²SCAN+rVV10", "program": "our DFT code", "energy_above_hull_meV_per_atom": 50, "magnetic_order": "none"}, "run_times": {"this_property": ["Our DFT code, r²SCAN+rVV10 single point with density of states (7 atoms, 8×8×8 k-mesh, 17×17×17 k-mesh for the density of states): 50 s on 16 vCPUs (Intel Xeon)."]}}